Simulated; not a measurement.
{"material": "amorphous SiO₂/largely crystalline HfO₂ with an oxide layer of 50% Ge and 50% Y", "family": "dipole layers between amorphous silica and largely crystalline hafnia", "design": {"dopant": "Y", "codopant": "Ge", "share": 50}, "added_cations_1e14_per_cm2": {"Ge": 3.63, "Y": 3.63}, "method": "Learned potentials made this structure. NEP89 quenched the two films, and PET-MAD relaxed them, and then, with every mass set to 25 u, melted the middle of the stack at 5000 K, held it at 3200 K for 4.5 ps, cooled it to 1400 K in 9 ps and then to 100 K, and relaxed it. r²SCAN at 500 eV (PAW, Γ point, dipole correction) then relaxed it for up to 12 steps, towards 0.12 eV/Å. Atoms tagged 0 stayed where the potentials put them, and those tagged 2 moved as one body. The undoped stacks' and crystalline oxides' values were calculated beforehand in the DFT code, with the same PAW files. A threshold shift is the vacuum step of a blank, which is the same stack with a layer of HfO₂, less this stack's.", "check_against_measurements": "This method missed its check: for six elements, differences between mean shifts were 0.32 V off, where 0.25 was allowed and predicting no change gives 0.44. That supports a large change's direction, and not its size. The other quantities are unchecked. No measured shift was compared for Ge. Measured with Y alone, in other stacks: −0.14 V for 0.1 nm of its oxide, and −0.22 V for 0.7 nm (Zheng et al., IEEE Transactions on Electron Devices, 2022).", "limits": "There is no silicon channel, gate metal or fixed charge, and the layer was put at the interface by hand. The potentials have no explicit long-range electrostatics. PET-MAD's energies favour large dipoles more than r²SCAN's do, so it probably exaggerates differences between layers. The slab's free faces can set its gap. The melt's height is fixed by an assumed volume for each oxide, which the added thickness mostly repeats.", "note": "This is one small glass. Its step scatters from glass to glass by 0.6 to 1.2 V, depending on the layer, so only the mean of many is a prediction. A state's shares are as the DFT code divides it among the atoms, and another division would give other shares.", "zero_of_the_shifts": "The blank only adds HfO₂ to HfO₂, which should shift nothing, yet its vacuum step lies 0.26 ± 0.05 V from that of the stack with no layer, for an unknown cause. So the zero of these shifts is unsure by about that much, and those from the blank were mostly more negative than the measured ones. This layer's mean shift is negative from the blank and positive from the stack with no layer, so the calculation doesn't show which way it moves a threshold.", "threshold_shift_of_all_cells_V": {"mean": -0.162, "standard_error": 0.073, "cells": 127, "mean_from_the_stack_with_no_layer": 0.098}, "r2SCAN": {"vacuum_step_hafnia_less_silica_eV": -0.883, "slab_gap_eV": 3.898, "highest_filled_state_shares": {"O": 0.95, "Si": 0.0, "Hf": 0.04, "Y": 0.0, "Ge": 0.0}, "lowest_empty_state_shares": {"O": 0.59, "Si": 0.03, "Hf": 0.09, "Y": 0.06, "Ge": 0.23}, "threshold_shift_V": 0.116, "largest_force_left_eV_per_angstrom": 0.46, "dopants": {"Ge": {"effective_coordination_number": 3.98, "oxygen_bond_angstrom": 1.757, "share_of_its_oxygens_on_Si": 0.29, "share_of_its_oxygens_on_Hf": 0.29}, "Y": {"effective_coordination_number": 5.03, "oxygen_bond_angstrom": 2.234, "share_of_its_oxygens_on_Si": 0.42, "share_of_its_oxygens_on_Hf": 0.42}}, "Si_O_Si_bridges": 42, "oxygens_on_one_Si": 12, "O_O_bonds": 0}, "structure_from_the_learned_potentials": {"cell_angstrom": [10.5, 10.5, 29.0], "elements": "O Si Si O O Si Si O O Si O O O O O O Si Si O O O O O Si O O O O O Si O O Si Si Si O O O O O Si O Si O O Si O Si O O O O O O Si Si Si O Si O Si O O O O O Si Si Si O O O O O Hf O O O O O Hf O Hf O Hf O O O O Hf O O O O O Hf O Hf Hf O Hf O O Hf Hf O O O O Hf O O Hf O O Hf Hf O Hf Hf O Hf Hf O O O Hf O O O O Hf O Hf O O Hf Hf O O O O O O Y Y O Y O O Ge Y Ge O O O Ge O Ge O O O O O O O", "tags": "1000100101101101111100110000111110100111001011001001100111001011001001112222122121212212112222211222212112121122122112121111112121122112221111111111111111111111111111", "positions_angstrom": [[1.024, 3.428, 10.559], [0.858, 0.258, 6.471], [0.683, 7.931, 6.123], [0.767, 7.976, 7.753], [9.114, 2.012, 14.864], [5.648, 7.048, 6.377], [1.409, 3.101, 6.536], [4.478, 5.61, 12.445], [6.904, 7.275, 5.325], [3.138, 1.1, 11.637], [0.716, 8.168, 11.927], [8.52, 2.298, 7.998], [3.004, 2.228, 12.755], [4.748, 0.593, 11.68], [2.857, 6.079, 7.843], [1.909, 0.033, 11.769], [1.501, 7.579, 16.352], [6.365, 0.82, 11.615], [8.312, 7.58, 11.12], [2.142, 8.651, 9.753], [10.346, 3.455, 6.278], [1.143, 9.414, 5.589], [1.178, 1.248, 14.889], [0.441, 9.802, 11.619], [4.306, 6.373, 5.722], [8.108, 4.556, 6.777], [7.948, 8.412, 7.41], [8.141, 2.042, 5.525], [7.261, 9.989, 11.691], [7.757, 2.655, 9.412], [7.123, 5.172, 11.46], [9.716, 5.165, 11.315], [4.56, 6.929, 11.575], [8.178, 8.204, 5.789], [7.026, 8.586, 10.915], [1.36, 10.481, 7.994], [1.685, 6.778, 5.595], [2.997, 1.701, 10.119], [6.565, 9.122, 9.44], [4.918, 3.359, 14.024], [8.206, 0.493, 6.079], [6.148, 6.028, 7.526], [0.066, 2.288, 14.228], [6.993, 0.261, 7.174], [1.208, 7.222, 17.955], [1.988, 7.671, 11.043], [1.627, 2.932, 8.123], [8.802, 3.104, 6.602], [10.39, 9.745, 10.031], [5.395, 8.51, 7.107], [6.852, 3.969, 9.028], [8.933, 2.845, 10.484], [1.9, 6.19, 10.372], [9.749, 0.4, 6.593], [2.838, 5.842, 6.249], [2.237, 3.02, 9.604], [8.356, 5.93, 10.8], [4.453, 6.546, 9.961], [6.639, 9.308, 7.842], [1.596, 1.596, 5.903], [10.118, 3.582, 11.305], [2.412, 4.269, 5.963], [5.844, 7.871, 11.714], [6.67, 1.718, 10.251], [9.667, 7.594, 5.6], [8.064, 9.692, 5.084], [3.15, 5.769, 9.396], [0.899, 9.18, 8.844], [7.376, 5.182, 8.094], [8.35, 5.956, 9.139], [7.935, 7.729, 15.434], [3.4, 4.176, 9.644], [4.587, 6.659, 22.105], [4.256, 8.409, 23.916], [3.108, 10.159, 23.49], [7.065, 4.909, 23.869], [5.898, 1.386, 20.298], [9.51, 8.412, 23.913], [7.108, 10.162, 21.91], [0.689, 3.24, 18.226], [0.444, 1.409, 22.383], [4.661, 4.401, 16.459], [5.701, 4.908, 22.391], [9.064, 6.661, 18.395], [3.111, 3.159, 23.487], [1.813, 4.914, 23.866], [2.593, 8.726, 16.0], [7.114, 6.653, 21.908], [5.599, 3.086, 18.43], [7.402, 10.32, 19.795], [4.584, 3.159, 22.097], [4.582, 10.162, 22.105], [9.835, 6.663, 22.1], [1.812, 1.409, 23.856], [9.509, 4.914, 23.916], [2.017, 10.192, 19.807], [3.405, 10.041, 18.139], [8.364, 6.66, 23.493], [5.699, 1.411, 22.394], [9.507, 1.405, 23.911], [8.362, 3.16, 23.498], [8.556, 8.573, 19.965], [1.859, 3.163, 21.903], [1.805, 3.101, 19.81], [4.851, 5.023, 18.469], [7.114, 3.16, 21.912], [3.176, 1.578, 19.611], [9.835, 3.163, 22.108], [6.44, 1.971, 15.783], [2.062, 0.047, 16.536], [9.828, 10.159, 22.095], [7.068, 8.409, 23.862], [9.831, 4.656, 18.562], [1.859, 10.156, 21.902], [1.863, 6.659, 21.903], [7.261, 3.153, 19.741], [7.527, 6.654, 19.878], [4.253, 1.414, 23.915], [4.816, 8.452, 18.492], [3.111, 6.658, 23.491], [8.039, 3.952, 17.965], [4.692, 1.319, 18.376], [2.23, 6.713, 19.725], [3.245, 8.454, 20.04], [0.725, 5.047, 20.179], [8.53, 4.836, 20.211], [0.45, 4.913, 22.389], [3.171, 4.698, 19.55], [1.815, 8.411, 23.86], [0.794, 1.337, 20.343], [0.698, 8.452, 20.157], [8.362, 10.159, 23.492], [7.065, 1.414, 23.87], [9.945, 8.508, 18.44], [5.987, 8.3, 20.162], [4.255, 4.905, 23.91], [0.448, 8.413, 22.385], [5.697, 8.41, 22.391], [8.385, 1.488, 19.61], [0.082, 8.335, 16.006], [5.954, 4.987, 20.23], [0.822, 10.165, 18.061], [3.742, 6.746, 18.25], [3.454, 1.538, 16.546], [7.79, 5.852, 16.497], [9.504, 8.352, 14.013], [8.328, 9.542, 17.598], [2.995, 2.881, 14.826], [6.884, 1.744, 12.894], [3.284, 7.849, 11.966], [0.301, 5.358, 15.078], [5.533, 3.913, 12.012], [5.884, 3.649, 15.442], [5.964, 10.306, 18.38], [5.606, 8.628, 16.564], [9.947, 6.243, 13.912], [7.531, 1.362, 14.55], [0.86, 3.696, 14.743], [7.227, 9.112, 16.267], [10.3, 2.732, 12.684], [7.631, 10.142, 14.822], [1.794, 6.198, 15.533], [9.892, 5.167, 16.526], [7.205, 4.586, 14.918], [6.354, 6.495, 18.172], [9.93, 10.171, 12.78]]}, "structure_after_r2SCAN": {"cell_angstrom": [10.5, 10.5, 29.0], "elements": "O Si Si O O Si Si O O Si O O O O O O Si Si O O O O O Si O O O O O Si O O Si Si Si O O O O O Si O Si O O Si O Si O O O O O O Si Si Si O Si O Si O O O O O Si Si Si O O O O O Hf O O O O O Hf O Hf O Hf O O O O Hf O O O O O Hf O Hf Hf O Hf O O Hf Hf O O O O Hf O O Hf O O Hf Hf O Hf Hf O Hf Hf O O O Hf O O O O Hf O Hf O O Hf Hf O O O O O O Y Y O Y O O Ge Y Ge O O O Ge O Ge O O O O O O O", "tags": "1000100101101101111100110000111110100111001011001001100111001011001001112222122121212212112222211222212112121122122112121111112121122112221111111111111111111111111111", "positions_angstrom": [[1.096, 3.479, 10.51], [0.858, 0.258, 6.471], [0.683, 7.931, 6.123], [0.767, 7.976, 7.753], [9.039, 2.498, 14.805], [5.648, 7.048, 6.377], [1.409, 3.101, 6.536], [4.533, 5.664, 12.542], [6.904, 7.275, 5.325], [3.17, 1.246, 11.597], [0.772, 8.26, 11.905], [8.52, 2.298, 7.998], [2.907, 2.464, 12.573], [4.789, 0.758, 11.723], [2.857, 6.079, 7.843], [2.01, 0.1, 11.749], [1.14, 8.063, 15.837], [6.395, 0.922, 11.609], [8.392, 7.765, 11.03], [2.171, 8.676, 9.725], [10.346, 3.455, 6.278], [1.143, 9.414, 5.589], [1.06, 1.765, 14.687], [0.544, 9.896, 11.582], [4.306, 6.373, 5.722], [8.108, 4.556, 6.777], [7.948, 8.412, 7.41], [8.141, 2.042, 5.525], [7.222, 10.03, 11.745], [7.76, 2.677, 9.377], [7.312, 5.385, 11.468], [9.889, 5.358, 11.171], [4.598, 6.936, 11.595], [8.178, 8.204, 5.789], [7.015, 8.66, 10.887], [1.36, 10.481, 7.994], [1.685, 6.778, 5.595], [3.042, 1.7, 10.031], [6.53, 9.196, 9.438], [4.904, 3.066, 14.073], [8.206, 0.493, 6.079], [6.148, 6.028, 7.526], [-0.065, 2.723, 14.039], [6.993, 0.261, 7.174], [1.007, 7.674, 17.442], [2.039, 7.727, 11.039], [1.627, 2.932, 8.123], [8.802, 3.104, 6.602], [10.426, 9.791, 10.017], [5.395, 8.51, 7.107], [6.852, 3.969, 9.028], [8.951, 3.075, 10.345], [1.967, 6.232, 10.393], [9.749, 0.4, 6.593], [2.838, 5.842, 6.249], [2.308, 3.043, 9.563], [8.496, 6.105, 10.722], [4.5, 6.542, 9.984], [6.639, 9.308, 7.842], [1.596, 1.596, 5.903], [10.165, 3.747, 11.136], [2.412, 4.269, 5.963], [5.907, 7.868, 11.707], [6.781, 1.66, 10.193], [9.667, 7.594, 5.6], [8.064, 9.692, 5.084], [3.192, 5.784, 9.397], [0.899, 9.18, 8.844], [7.376, 5.182, 8.094], [8.367, 6.021, 9.076], [7.397, 8.046, 15.003], [3.439, 4.199, 9.564], [4.368, 7.132, 21.606], [4.037, 8.881, 23.417], [2.889, 10.632, 22.991], [6.846, 5.382, 23.371], [5.694, 1.942, 19.796], [9.291, 8.885, 23.414], [6.889, 10.635, 21.412], [0.554, 3.695, 17.734], [0.225, 1.882, 21.885], [4.36, 4.838, 15.994], [5.482, 5.381, 21.893], [8.854, 7.062, 17.91], [2.892, 3.631, 22.989], [1.594, 5.387, 23.367], [2.17, 9.251, 15.489], [6.895, 7.126, 21.41], [5.436, 3.552, 17.8], [7.221, 10.734, 19.321], [4.365, 3.632, 21.598], [4.364, 10.635, 21.607], [9.616, 7.135, 21.602], [1.593, 1.882, 23.357], [9.29, 5.387, 23.418], [1.743, 10.657, 19.333], [3.165, 10.512, 17.726], [8.145, 7.132, 22.994], [5.48, 1.884, 21.896], [9.288, 1.878, 23.413], [8.143, 3.633, 23.0], [8.362, 8.99, 19.522], [1.64, 3.636, 21.405], [1.639, 3.564, 19.335], [4.629, 5.518, 17.979], [6.895, 3.632, 21.413], [2.975, 2.032, 19.203], [9.616, 3.636, 21.609], [6.499, 2.13, 15.857], [1.892, 0.558, 16.15], [9.609, 10.632, 21.596], [6.849, 8.882, 23.363], [9.644, 5.066, 18.107], [1.64, 10.629, 21.404], [1.644, 7.132, 21.405], [7.063, 3.594, 19.242], [7.307, 7.087, 19.362], [4.034, 1.886, 23.417], [4.536, 8.921, 18.083], [2.892, 7.131, 22.992], [7.846, 4.372, 17.455], [4.496, 1.761, 17.987], [1.996, 7.169, 19.238], [3.016, 8.906, 19.589], [0.517, 5.513, 19.689], [8.312, 5.256, 19.723], [0.23, 5.386, 21.89], [2.975, 5.159, 19.076], [1.596, 8.884, 23.362], [0.572, 1.809, 19.839], [0.483, 8.893, 19.653], [8.143, 10.631, 22.993], [6.846, 1.886, 23.372], [9.706, 8.914, 17.942], [5.781, 8.706, 19.683], [4.036, 5.378, 23.412], [0.229, 8.886, 21.886], [5.478, 8.883, 21.893], [8.177, 1.917, 19.113], [-0.368, 8.64, 15.624], [5.734, 5.429, 19.715], [0.566, 10.604, 17.572], [3.524, 7.208, 17.791], [3.303, 2.066, 16.238], [7.663, 6.145, 15.91], [9.021, 8.7, 13.632], [7.983, 9.867, 17.211], [2.874, 3.421, 14.528], [7.003, 1.932, 12.787], [3.344, 7.896, 11.947], [0.037, 5.798, 14.615], [5.957, 4.137, 12.457], [5.685, 3.703, 15.514], [5.706, 10.711, 18.033], [5.185, 9.227, 16.119], [9.267, 6.501, 13.723], [7.531, 1.694, 14.507], [0.695, 4.208, 14.248], [6.866, 9.447, 15.899], [10.112, 2.843, 12.475], [7.595, 10.466, 14.572], [1.461, 6.774, 14.89], [9.777, 5.531, 16.125], [6.87, 4.616, 14.559], [6.173, 6.909, 17.613], [9.972, 10.373, 12.644]]}, "run_times": ["melt and quench of 2 cells with the learned potential PET-MAD, 64 runs (166 atoms): 2,985 to 5,822 s each on 4 vCPUs (AMD EPYC, Intel Xeon).", "r²SCAN relaxation, 128 runs (166 atoms): 103 to 894 s each on 16 vCPUs (AMD EPYC, Intel Xeon).", "HSE06 single point, 4 runs (166 atoms): 470 to 863 s each on 16 vCPUs (AMD EPYC, Intel Xeon)."]}